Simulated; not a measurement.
{"material": "amorphous SiO₂/largely crystalline HfO₂ with an oxide layer of 50% Hg and 50% Ta", "family": "dipole layers between amorphous silica and largely crystalline hafnia", "design": {"dopant": "Hg", "codopant": "Ta", "share": 50}, "added_cations_1e14_per_cm2": {"Hg": 3.63, "Ta": 3.63}, "method": "Learned potentials made this structure. NEP89 quenched the two films, and PET-MAD relaxed them, and then, with every mass set to 25 u, melted the middle of the stack at 5000 K, held it at 3200 K for 4.5 ps, cooled it to 1400 K in 9 ps and then to 100 K, and relaxed it. r²SCAN at 500 eV (PAW, Γ point, dipole correction) then relaxed it for up to 12 steps, towards 0.12 eV/Å. Atoms tagged 0 stayed where the potentials put them, and those tagged 2 moved as one body. The undoped stacks' and crystalline oxides' values were calculated beforehand in the DFT code, with the same PAW files. A threshold shift is the vacuum step of a blank, which is the same stack with a layer of HfO₂, less this stack's.", "check_against_measurements": "This method missed its check: for six elements, differences between mean shifts were 0.32 V off, where 0.25 was allowed and predicting no change gives 0.44. That supports a large change's direction, and not its size. The other quantities are unchecked. No measured shift was compared for Hg.", "limits": "There is no silicon channel, gate metal or fixed charge, and the layer was put at the interface by hand. The potentials have no explicit long-range electrostatics. PET-MAD's energies favour large dipoles more than r²SCAN's do, so it probably exaggerates differences between layers. The slab's free faces can set its gap. The melt's height is fixed by an assumed volume for each oxide, which the added thickness mostly repeats.", "note": "This is one small glass. Its step scatters from glass to glass by 0.6 to 1.2 V, depending on the layer, so only the mean of many is a prediction. A state's shares are as the DFT code divides it among the atoms, and another division would give other shares.", "zero_of_the_shifts": "The blank only adds HfO₂ to HfO₂, which should shift nothing, yet its vacuum step lies 0.26 ± 0.05 V from that of the stack with no layer, for an unknown cause. So the zero of these shifts is unsure by about that much, and those from the blank were mostly more negative than the measured ones.", "left_out_of_the_mean_because": "the gap was under 0.2 eV", "r2SCAN": {"vacuum_step_hafnia_less_silica_eV": -1.781, "slab_gap_eV": 0.023, "highest_filled_state_shares": {"O": 0.92, "Si": 0.0, "Hf": 0.02, "Hg": 0.05, "Ta": 0.01}, "lowest_empty_state_shares": {"O": 0.95, "Si": 0.0, "Hf": 0.03, "Hg": 0.01, "Ta": 0.01}, "threshold_shift_V": 0.691, "largest_force_left_eV_per_angstrom": 0.301, "dopants": {"Hg": {"effective_coordination_number": 1.54, "oxygen_bond_angstrom": 2.045, "share_of_its_oxygens_on_Si": 0.5, "share_of_its_oxygens_on_Hf": 0.33}, "Ta": {"effective_coordination_number": 4.63, "oxygen_bond_angstrom": 1.927, "share_of_its_oxygens_on_Si": 0.0, "share_of_its_oxygens_on_Hf": 0.71}}, "Si_O_Si_bridges": 46, "oxygens_on_one_Si": 4, "O_O_bonds": 0}, "structure_from_the_learned_potentials": {"cell_angstrom": [10.5, 10.5, 30.0], "elements": "O O O Si O O Si Si O O O O O O Si O O Si Si O O O Si O O Si Si Si Si O O O Si Si O O O O O O O O O Si O Si O O O O O O Si Si Si O Si O Si O Si O O Si O Si Si O O O O O O O Hf Hf O O O Hf O O O Hf O Hf Hf O O O O Hf O Hf O O Hf O Hf O Hf O O Hf O Hf O O O O O O Hf O O O O Hf Hf Hf O O O O O Hf O Hf O O O Hf Hf Hf O O Hf O Hf O O O O O Hg Ta O Hg Ta O Hg Ta O Hg O O O Ta O O O O O O O O", "tags": "0101010001001100011110011111000000101000011100110011001110000000111100112121111221111222211111112111122221221222211122112221111212112112212211211111111111111111111111", "positions_angstrom": [[1.491, 1.993, 9.003], [2.304, 4.322, 10.444], [9.067, 2.102, 5.497], [4.948, 9.161, 11.775], [9.126, 8.83, 7.655], [2.393, 6.255, 12.387], [10.117, 4.784, 8.379], [3.852, 3.66, 6.666], [1.049, 8.034, 7.721], [4.756, 0.246, 11.598], [8.272, 7.332, 5.654], [5.706, 0.946, 8.224], [7.268, 2.178, 9.954], [0.268, 10.166, 9.07], [5.2, 6.271, 7.281], [8.322, 10.027, 5.459], [3.523, 3.583, 8.226], [0.928, 0.789, 9.996], [2.116, 4.644, 12.02], [0.539, 4.325, 12.313], [8.924, 9.015, 11.919], [2.605, 4.09, 5.754], [10.39, 8.672, 8.657], [2.251, 0.087, 10.676], [9.375, 6.31, 11.938], [7.447, 2.44, 11.559], [7.649, 9.946, 11.618], [9.698, 4.754, 11.522], [1.323, 4.971, 6.128], [8.034, 4.657, 5.851], [4.728, 7.453, 6.275], [4.507, 6.543, 8.728], [7.152, 0.854, 8.975], [3.943, 8.838, 6.57], [2.538, 7.64, 10.209], [4.949, 4.838, 6.576], [10.014, 4.734, 9.945], [9.481, 3.463, 7.675], [6.614, 1.457, 5.778], [8.233, 0.871, 7.756], [0.058, 4.29, 5.389], [7.386, 10.102, 9.994], [0.522, 3.888, 17.094], [3.882, 7.881, 9.353], [1.112, 4.947, 7.756], [1.286, 8.006, 6.109], [10.422, 1.334, 11.099], [3.684, 2.242, 10.478], [4.82, 10.1, 6.144], [6.773, 6.34, 7.542], [8.574, 3.634, 11.835], [10.056, 7.742, 9.913], [9.26, 3.594, 6.058], [5.319, 1.043, 6.634], [2.696, 3.045, 9.487], [3.595, 8.558, 12.483], [3.348, 1.005, 11.456], [9.29, 6.03, 7.739], [9.034, 8.709, 6.03], [0.013, 8.662, 5.381], [8.076, 6.075, 6.658], [2.578, 8.879, 5.72], [1.52, 6.485, 5.631], [8.101, 0.973, 6.133], [5.019, 8.441, 10.331], [2.336, 7.774, 11.807], [9.897, 7.808, 11.526], [0.839, 8.25, 12.153], [3.565, 8.89, 8.15], [4.25, 2.17, 6.238], [2.74, 1.315, 12.91], [7.838, 0.96, 12.197], [6.901, 5.323, 23.913], [2.602, 6.65, 20.979], [4.189, 5.56, 24.013], [4.628, 8.971, 20.149], [0.09, 8.48, 18.519], [10.092, 9.303, 15.462], [1.921, 6.895, 17.357], [4.306, 1.657, 24.052], [8.213, 0.208, 24.055], [6.164, 2.997, 12.373], [7.794, 4.036, 20.927], [2.011, 0.24, 18.017], [3.333, 4.506, 18.527], [6.97, 7.25, 23.226], [1.407, 3.516, 22.444], [5.267, 7.273, 24.446], [10.487, 3.44, 24.032], [1.436, 1.55, 19.538], [6.074, 7.425, 16.9], [6.978, 3.506, 19.128], [3.001, 9.74, 16.613], [2.818, 5.718, 14.661], [8.402, 1.225, 21.665], [8.543, 10.084, 19.289], [9.563, 9.03, 23.848], [8.304, 7.095, 19.6], [4.026, 5.257, 20.256], [5.411, 3.748, 20.425], [0.277, 5.928, 16.893], [8.03, 8.008, 24.619], [8.316, 6.133, 22.082], [9.179, 5.06, 23.607], [5.696, 1.906, 22.619], [1.516, 3.485, 18.895], [2.72, 2.066, 22.971], [4.899, 5.347, 22.198], [5.958, 4.644, 17.707], [2.335, 4.972, 23.45], [2.984, 10.449, 24.212], [8.488, 8.964, 22.138], [6.391, 3.828, 22.465], [0.183, 7.187, 20.858], [3.435, 9.59, 21.847], [4.86, 7.073, 19.78], [10.262, 6.72, 24.092], [4.178, 8.887, 23.682], [1.64, 7.404, 19.276], [4.413, 3.281, 17.146], [4.636, 3.607, 24.527], [5.497, 10.468, 24.172], [8.024, 3.247, 23.511], [8.354, 4.874, 18.383], [0.05, 0.407, 17.592], [9.315, 5.422, 20.256], [2.391, 3.972, 20.772], [9.39, 1.752, 23.389], [6.177, 10.411, 20.417], [0.211, 0.302, 24.0], [8.117, 1.88, 18.897], [9.85, 1.318, 20.043], [6.833, 0.067, 22.547], [9.357, 8.601, 20.341], [3.027, 4.135, 13.218], [2.882, 7.3, 23.908], [1.692, 0.17, 22.479], [7.467, 5.272, 15.451], [1.299, 6.777, 22.701], [5.804, 8.721, 22.279], [0.374, 1.813, 21.955], [0.03, 5.019, 22.045], [0.841, 8.746, 22.815], [2.764, 9.213, 19.284], [4.155, 1.838, 14.262], [4.582, 8.717, 16.247], [0.555, 5.571, 18.993], [0.154, 1.543, 13.157], [6.8, 0.328, 18.539], [7.683, 10.165, 16.956], [0.324, 2.567, 15.478], [7.306, 6.073, 17.096], [0.285, 10.125, 20.807], [6.68, 4.047, 14.047], [10.19, 3.361, 19.882], [3.507, 4.407, 15.833], [3.861, 7.325, 15.143], [9.441, 9.339, 17.072], [5.324, 9.766, 15.071], [5.48, 2.534, 15.568], [0.919, 5.771, 15.034], [6.453, 9.086, 12.339], [5.743, 1.934, 18.253], [9.006, 7.114, 16.862], [5.27, 9.591, 18.207], [2.786, 2.06, 17.494]]}, "structure_after_r2SCAN": {"cell_angstrom": [10.5, 10.5, 30.0], "elements": "O O O Si O O Si Si O O O O O O Si O O Si Si O O O Si O O Si Si Si Si O O O Si Si O O O O O O O O O Si O Si O O O O O O Si Si Si O Si O Si O Si O O Si O Si Si O O O O O O O Hf Hf O O O Hf O O O Hf O Hf Hf O O O O Hf O Hf O O Hf O Hf O Hf O O Hf O Hf O O O O O O Hf O O O O Hf Hf Hf O O O O O Hf O Hf O O O Hf Hf Hf O O Hf O Hf O O O O O Hg Ta O Hg Ta O Hg Ta O Hg O O O Ta O O O O O O O O", "tags": "0101010001001100011110011111000000101000011100110011001110000000111100112121111221111222211111112111122221221222211122112221111212112112212211211111111111111111111111", "positions_angstrom": [[1.491, 1.993, 9.003], [2.318, 4.279, 10.469], [9.067, 2.102, 5.497], [5.001, 9.114, 11.762], [9.126, 8.83, 7.655], [2.494, 6.146, 12.478], [10.117, 4.784, 8.379], [3.852, 3.66, 6.666], [1.049, 8.034, 7.721], [4.782, 0.2, 11.589], [8.272, 7.332, 5.654], [5.706, 0.946, 8.224], [7.256, 2.173, 9.967], [0.237, 10.174, 9.069], [5.2, 6.271, 7.281], [8.322, 10.027, 5.459], [3.523, 3.583, 8.226], [0.943, 0.777, 9.973], [2.118, 4.574, 12.041], [0.532, 4.336, 12.332], [9.005, 9.024, 11.918], [2.605, 4.09, 5.754], [10.39, 8.672, 8.657], [2.272, 0.038, 10.609], [9.361, 6.301, 11.941], [7.475, 2.409, 11.56], [7.703, 9.923, 11.6], [9.695, 4.749, 11.519], [1.323, 4.971, 6.128], [8.034, 4.657, 5.851], [4.728, 7.453, 6.275], [4.507, 6.543, 8.728], [7.152, 0.854, 8.975], [3.943, 8.838, 6.57], [2.593, 7.566, 10.267], [4.949, 4.838, 6.576], [10.025, 4.721, 9.951], [9.481, 3.463, 7.675], [6.614, 1.457, 5.778], [8.233, 0.871, 7.756], [0.058, 4.29, 5.389], [7.41, 10.096, 9.989], [0.472, 3.491, 17.288], [3.887, 7.875, 9.351], [1.112, 4.947, 7.756], [1.286, 8.006, 6.109], [10.48, 1.357, 11.096], [3.693, 2.206, 10.476], [4.82, 10.1, 6.144], [6.773, 6.34, 7.542], [8.569, 3.627, 11.843], [10.105, 7.735, 9.924], [9.26, 3.594, 6.058], [5.319, 1.043, 6.634], [2.706, 3.023, 9.481], [3.679, 8.476, 12.512], [3.366, 0.934, 11.403], [9.29, 6.03, 7.739], [9.034, 8.709, 6.03], [0.013, 8.662, 5.381], [8.076, 6.075, 6.658], [2.578, 8.879, 5.72], [1.52, 6.485, 5.631], [8.101, 0.973, 6.133], [5.046, 8.439, 10.307], [2.412, 7.662, 11.868], [9.946, 7.781, 11.531], [0.901, 8.13, 12.198], [3.565, 8.89, 8.15], [4.25, 2.17, 6.238], [2.74, 1.148, 12.878], [7.889, 0.937, 12.193], [6.757, 4.811, 24.203], [2.418, 6.066, 21.264], [4.045, 5.048, 24.302], [4.508, 8.497, 20.415], [-0.036, 8.012, 18.818], [9.933, 8.117, 15.712], [1.916, 6.486, 17.703], [4.162, 1.145, 24.342], [8.069, -0.304, 24.344], [6.174, 2.909, 12.41], [7.673, 3.514, 21.223], [1.96, -0.295, 18.106], [3.191, 3.979, 18.766], [6.827, 6.738, 23.516], [1.263, 3.004, 22.733], [5.124, 6.761, 24.735], [10.343, 2.928, 24.322], [0.995, 0.985, 19.476], [6.014, 6.879, 17.148], [6.816, 2.988, 19.432], [3.045, 9.263, 16.762], [2.85, 5.317, 14.77], [8.238, 0.722, 21.972], [8.542, 9.636, 19.503], [9.42, 8.518, 24.138], [8.167, 6.624, 19.859], [3.856, 4.696, 20.542], [5.257, 3.213, 20.724], [0.306, 5.533, 17.11], [7.886, 7.496, 24.909], [8.172, 5.621, 22.371], [9.035, 4.548, 23.896], [5.552, 1.395, 22.909], [1.339, 2.996, 19.111], [2.576, 1.555, 23.26], [4.755, 4.835, 22.488], [5.813, 4.132, 18.006], [2.191, 4.461, 23.739], [2.84, 9.937, 24.502], [8.344, 8.452, 22.427], [6.247, 3.317, 22.754], [0.028, 6.7, 21.135], [3.293, 9.078, 22.104], [4.617, 6.584, 20.083], [10.118, 6.208, 24.382], [4.035, 8.375, 23.972], [1.543, 6.947, 19.59], [4.289, 2.807, 17.364], [4.492, 3.095, 24.817], [5.353, 9.956, 24.462], [7.88, 2.735, 23.801], [8.19, 4.348, 18.732], [0.133, -0.324, 17.246], [9.22, 4.907, 20.542], [2.228, 3.386, 21.002], [9.246, 1.24, 23.679], [6.119, 9.89, 20.654], [0.067, -0.21, 24.289], [7.99, 1.394, 19.202], [9.64, 0.878, 20.407], [6.689, -0.445, 22.836], [9.222, 8.128, 20.638], [2.975, 3.928, 13.23], [2.738, 6.788, 24.198], [1.549, -0.341, 22.769], [7.426, 4.67, 15.77], [1.155, 6.266, 22.99], [5.66, 8.209, 22.569], [0.233, 1.314, 22.224], [-0.109, 4.516, 22.33], [0.697, 8.234, 23.105], [2.663, 8.772, 19.502], [4.066, 1.555, 14.297], [4.632, 8.239, 16.451], [0.437, 5.107, 19.233], [0.163, 1.498, 13.144], [6.724, -0.187, 18.778], [7.645, 9.597, 17.215], [0.324, 2.338, 15.528], [7.189, 5.486, 17.39], [0.188, 9.634, 21.116], [6.707, 3.737, 14.151], [10.055, 2.909, 20.188], [3.533, 3.992, 15.981], [3.907, 6.908, 15.291], [9.386, 8.735, 17.305], [5.443, 9.292, 15.328], [5.309, 2.043, 15.744], [0.988, 5.372, 15.27], [6.508, 9.066, 12.332], [5.653, 1.416, 18.446], [8.915, 6.519, 17.281], [5.22, 9.064, 18.455], [2.714, 1.546, 17.742]]}, "run_times": ["melt and quench of 2 cells with the learned potential PET-MAD, 64 runs (166 atoms): 2,967 to 5,848 s each on 4 vCPUs (AMD EPYC, Intel Xeon).", "r²SCAN relaxation, 120 runs (166 atoms): 178 to 1,209 s each on 16 vCPUs (AMD EPYC, Intel Xeon).", "HSE06 single point, 3 runs (166 atoms): 631 to 930 s each on 16 vCPUs (AMD EPYC, Intel Xeon)."]}